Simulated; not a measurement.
{"formula": "HgGa2Cl8", "space_group": "C2/m", "property": "Bader charges", "method": {"name": "r²SCAN+rVV10, with Bader's analysis of the density", "program": "our DFT code", "known_error": "In our tests on over 100 crystals, our DFT code's and VASP's mean charges of an element differed by 0.01 e in the median, and by about 0.3 e at most, in perchlorates, where our DFT code's match a calculation with all the electrons."}, "notes": ["Sites are numbered by element in the order of the structure's list, and are given only where an element's atoms differ by 0.05 e or more.", "A Bader charge is not an oxidation state: in a salt it's usually smaller, and in an alloy it also counts how the atoms share the space.", "Our own script averages the atoms' charges, and gives any maximum of the density on a bond between two like atoms of a non-metal or metalloid to those atoms.", "The values leave out spin–orbit coupling.", "The remaining notes are on the crystal's structure and ground state.", "The crystal lies 9 meV per atom above another structure of this formula, one built by analogy with a form of CdGa₂Cl₈, in space group Pc.", "The gap of a halide in r²SCAN+rVV10 is typically 25 to 35% too narrow, by our tests."], "caution": "The crystal's structure or ground state is in some doubt; see the notes after the results.", "values": {"mean_charges_e": {"Hg": 0.97, "Ga": 1.64, "Cl": -0.53}, "charges_of_unlike_sites_e": {"Cl1": -0.55, "Cl2": -0.56, "Cl3": -0.51}, "mean_basin_volumes_Å3": {"Hg": 20.1, "Ga": 10.9, "Cl": 31.4}}, "structure": {"cell": {"a": 12.915, "b": 7.516, "c": 6.121, "beta": 95.22}, "sites": [["Hg", "2a", 0, 0, 0], ["Ga", "4i", 0.1848, 0, 0.6314], ["Cl", "4i", 0.1799, 0, 0.2716], ["Cl", "4i", 0.3442, 0, 0.7576], ["Cl", "8j", 0.0939, 0.2268, 0.7468]], "relaxed_in": "r²SCAN+rVV10", "starting_structure": "a calculated one from the Open Quantum Materials Database"}, "ground_state": {"method": "r²SCAN+rVV10", "program": "our DFT code", "energy_above_hull_meV_per_atom": 9, "magnetic_order": "none"}, "notes_on_the_results": {"notes": ["The remaining notes are on the crystal's structure and ground state.", "The crystal's relaxation moved far from the starting structure."]}, "run_times": {"this_property": ["Our DFT code, r²SCAN+rVV10 single point with Bader charges (11 atoms, 126 k-points): 8 s on 16 vCPUs (AMD EPYC)."]}}